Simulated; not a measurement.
{"formula": "Ni2MnBr6", "space_group": "C2/m", "property": "effective masses", "method": {"name": "r²SCAN+U+rVV10 without spin–orbit coupling or phonons, as the bare bands' conductivity masses, averaged over each edge's carriers at 300 K", "program": "The DFT code and BoltzTraP2 26.3.1"}, "notes": ["A carrier's mass is the harmonic mean over directions.", "The distance to the next band is the least at one k-point, among the states within 0.1 eV of the edge.", "The moments are held in their order, which a real crystal may have lost at 300 K. Another order, even of nearly the same energy, can halve or double a heavy mass.", "Values are capped at 50 mₑ. A heavier mass is only rough, and the interpolation's noise can make it far too light.", "These masses can depend strongly on the U, and with the same U two codes differed by a quarter in one of our tests. Real carriers in such a crystal may hop as small polarons, which are left out.", "The remaining notes are on the crystal's structure and ground state.", "In our tests on five chlorides and bromides, the gap in r²SCAN with a U was up to 1.5 eV too narrow.", "r²SCAN+U+rVV10 can choose the wrong magnetic order, or give one to a crystal that really has none."], "caution": "Some of these results are doubtful; see the notes after them.", "structure": {"cell": {"a": 13.976, "b": 3.718, "c": 8.954, "beta": 106.21}, "sites": [["Ni", "4i", 0.3319, 0, 0.6634], ["Mn", "2a", 0, 0, 0], ["Br", "4i", 0.0372, 0, 0.3102], ["Br", "4i", 0.2987, 0, 0.3684], ["Br", "4i", 0.3587, 0, 0.9596]], "relaxed_in": "r²SCAN+U+rVV10 (U = 2.4 eV on Ni and 1.7 eV on Mn)", "starting_structure": "a calculated one from the Alexandria database"}, "values": {"electron_mass_mₑ": 5.0, "electron_masses_by_direction_mₑ": {"along b": 2.2, "at 24° from [101]": 7.1, "along [10−1]": "over 50"}, "electron_mass_within_layers_mₑ": 3.4, "electron_density_of_states_mass_mₑ": 9.1, "effective_density_of_conduction_states_at_300_K_per_cm3": 6.9e+20, "distance_to_the_next_conduction_band_of_its_spin_eV": 0.0, "hole_mass_mₑ": 1.6, "hole_masses_by_direction_mₑ": {"along b": 0.52, "at 14° from [101]": "over 50", "at 12° from [10−1]": "over 50"}, "hole_mass_within_layers_mₑ": 1.0, "hole_density_of_states_mass_mₑ": 4.1, "effective_density_of_valence_states_at_300_K_per_cm3": 2.1e+20, "distance_to_the_next_valence_band_of_its_spin_eV": 0.11}, "ground_state": {"method": "r²SCAN+U+rVV10", "program": "dft", "energy_above_hull_meV_per_atom": 8, "magnetic_order": "antiferromagnetic"}, "notes_on_the_results": {"notes": ["Electrons: 2.23 mₑ along b, 7.11 at 24° from [101] and 72 along [10−1], with a harmonic mean of 4.97. Within the layers the mass runs from 2.23 mₑ along b to 7.11 at 26° from [101], with a harmonic mean of 3.39. Their density-of-states mass, with all bands and valleys, is 9.12 mₑ. At the edge's own wavevector, the next band of its spin lies 0.17 eV higher. Among the states within 0.1 eV of the edge, that vertical distance falls to zero.", "Holes: 0.52 mₑ along b, 170 at 14° from [101] and 480 at 12° from [10−1], with a harmonic mean of 1.56. Within the layers the mass runs from 0.52 mₑ along b to 180 at 26° from [101], with a harmonic mean of 1.04, or 1.03 with the heavier counted as 50. Their density-of-states mass, with all bands and valleys, is 4.12 mₑ. At the edge's own wavevector, the next band of its spin lies 0.23 eV lower. Among the states within 0.1 eV of the edge, that vertical distance falls to about 0.11 eV.", "The magnetic cell is twice as large as the crystal's primitive cell. That folds the bands, so the next band can be the same one, brought from another wavevector."], "on_the_method": {"known_error": "We have no test on magnets or on bands as narrow as its electrons', whose masses depend strongly on the functional and the U, and whose real carriers often hop as small polarons."}}, "run_times": {"this_property": ["r²SCAN+U+rVV10 single point with band energies, 5 runs (18 atoms, 100 k-points, spin-polarised): from 19 s (bands at 40 k-points) to 3.3 min (bands at 284 k-points) on 16 vCPUs, summing to 7.7 min.", "BoltzTraP2, band interpolation and Boltzmann transport (18 atoms, 14 bands, 536 irreducible k-points): 7 s on 4 vCPUs (Intel Xeon).", "Together these used 2.1 vCPU-hours."]}}